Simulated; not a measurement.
{"formula": "Ca4SbNSe", "space_group": "Cmcm", "property": "effective masses", "method": {"name": "r²SCAN+rVV10 without spin–orbit coupling or phonons, as the bare bands' conductivity masses, averaged over each edge's carriers at 300 K", "program": "The DFT code and BoltzTraP2 26.3.1", "known_error": "In our tests against HSE06 with spin–orbit coupling, r²SCAN's mean masses were 8% off for the electrons of 12 semiconductors and 13% off for the holes of nine, which were mostly too light."}, "notes": ["A carrier's mass is the harmonic mean over directions.", "The distance to the next band is the least at one k-point, among the states within 0.1 eV of the edge.", "Spin–orbit coupling on its heavy atoms can change the masses markedly.", "Coordinates of k are in the reciprocal axes of the conventional cell.", "The remaining notes are on the crystal's structure and ground state.", "Without spin–orbit coupling, a narrow gap in r²SCAN+rVV10 of a compound of Sb, Te, Hg or Tl can be too wide as well as too narrow."], "values": {"electron_mass_mₑ": 0.38, "electron_masses_by_direction_mₑ": {"along c": 0.28, "along a": 0.29, "along b": 1.0}, "electron_density_of_states_mass_mₑ": 0.43, "effective_density_of_conduction_states_at_300_K_per_cm3": 7e+18, "conduction_bottom_at": "zone-boundary point k = (0, 1, 0)", "distance_to_the_next_conduction_band_eV": 0.65, "hole_mass_mₑ": 0.44, "hole_masses_by_direction_mₑ": {"along c": 0.26, "along a": 0.66, "along b": 0.73}, "hole_density_of_states_mass_mₑ": 0.48, "effective_density_of_valence_states_at_300_K_per_cm3": 8.2e+18, "valence_top_at": "Γ", "distance_to_the_next_valence_band_eV": 0.01}, "structure": {"cell": {"a": 6.639, "b": 15.485, "c": 6.658}, "sites": [["Ca", "4c", 0, 0.0892, 0.25], ["Ca", "4c", 0, 0.4074, 0.25], ["Ca", "8d", 0.25, 0.25, 0], ["Sb", "4c", 0, 0.6064, 0.25], ["N", "4c", 0, 0.2472, 0.25], ["Se", "4c", 0, 0.8887, 0.25]], "relaxed_in": "r²SCAN+rVV10", "starting_structure": "a calculated one from the Alexandria database"}, "ground_state": {"method": "r²SCAN+rVV10", "program": "dft", "energy_above_hull_meV_per_atom": 83, "magnetic_order": "none"}, "run_times": {"this_property": ["r²SCAN+rVV10 single point with band energies, 6 runs (14 atoms, 36 k-points): from 10 s (bands at 37 k-points) to 21 s (bands at 320 k-points) on 16 vCPUs (AMD EPYC), summing to 91 s.", "BoltzTraP2, band interpolation and Boltzmann transport (14 atoms, 4 bands, 472 irreducible k-points): 10 s on 4 vCPUs (AMD EPYC).", "Together these used 25 vCPU-minutes."]}}